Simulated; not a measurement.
{"property": "capture of carriers at a defect's level", "host": "α-Al₂O₃", "formula": "Al2O3", "space_group": "R-3c", "defect": "F on a site of O next to Zn on a site of Al", "symbol": "F_O–Zn_Al", "level": "(+1/0)", "series": ["Capture at the levels of F_O–Zn_Al in α-Al₂O₃", "Capture at the (+1/0) level of F_O in α-Al₂O₃, alone and with a neighbouring defect", "Capture at the (+1/0) level of Zn_Al in α-Al₂O₃, alone and with a neighbouring defect"], "method": "Every value is calculated by DFT, and not measured, in our plane-wave PAW DFT code. Each is under its method's name: the screened hybrid HSE06; DD-r²SCAN, which is r²SCAN with a share of 1/ε∞ = 0.322 of unscreened exact exchange; the middle-range hybrid HISS; or plain r²SCAN, whose gap is too narrow. The cell has 190 sites, on r²SCAN's lattice, with one mean-value k-point and smooth cutoffs centred on 510 eV (HSE06 and HISS) and 570 eV (DD-r²SCAN and r²SCAN). Each charge's start came from a search of many sites, shapes and spins in r²SCAN and HSE06, on an earlier build. HSE06 relaxed those starts. To find two states that a downhill path joins, one charge's structure is then given the other charge and relaxed. Each method relaxed both states at those spins, and followed each along the line through the minima, with closed shells kept unpolarised. Lower electronic states were searched for at both minima's structures, and not at the other points. The points take a looser SCF tolerance than the default, which moved a test's energy by under 0.2 meV. Where the carrier leaves its orbital on the defect, the difference of the two curves is extended as a straight line. Levels have Kumagai and Oba's correction (Phys. Rev. B 89, 195205), and count from that method's own band edges. The ions beyond the cell are added, as a second vibration that a point charge displaces, to the relaxation energies, Huang–Rhys factors, light, barriers and cross-sections. Cross-sections follow Alkauskas, Yan and Van de Walle (Phys. Rev. B 90, 075202), on each method's anharmonic curves. All take HSE06's electron–phonon coupling with the bands within 26 meV of the edge, uncorrected for the cell's charge, and a point charge's Sommerfeld factor at HSE06's harmonic mean mass. That analysis is by our own code. There is no spin–orbit coupling, dispersion term, vibrational entropy or narrowing of the gap by vibrations.", "lab_check": {"result": "This kind missed most of the marks that were set before it was compared with measurements. Only its levels passed. The figures are HSE06's, mostly for Si, Ge and GaN, and no gate oxide or silicon nitride was checked.", "levels": "Passed in HSE06 and DD-r²SCAN, and missed in the other two. 55 of 57 were found, and missed by 0.13 eV on average (10% of the gap), and by up to 0.67. DD-r²SCAN's missed by 0.13, HISS's by 0.18 and r²SCAN's by 0.28. Differences within a host missed by 0.14 eV, which is 90% of their mean size, though those over 0.2 eV had the right sign in 93% of pairs. The only three in oxides (Ga₂O₃ and ZnO) were all about 0.4 eV too shallow (34 to 71% of their depth). HSE06's gaps of GaN and AlN are 8% too narrow, and the other hybrids' 5 to 16% too wide. Oxides' gaps may be further off.", "relaxation_energies": "Missed. 20 were too large by 0.17 eV on average (53% of the measured mean), as an offset and not a factor, and the other hybrids' were larger still. In GaN about 0.07 eV of that comes from how the measured ones are defined. Changes within a host were good to 28%, and those over 0.1 eV had the right sign in 96% of pairs. Ten phonon energies were 37% too low, largely as they leave out the ions beyond the cell.", "light": "Missed. All 16 energies were too low, by 0.45 eV on average (17%; DD-r²SCAN's missed by 12% and HISS's by 11%) and by up to 1.3 in ZnO, though changes over 0.2 eV within a host all had the right sign. Ten widths in GaN were within 11% on average, but their order was unreliable.", "cross_sections": "Missed badly. 30 of 44 got a value. The 16 that release under three times their relaxation energy were off by a median factor of 10, and by up to 10⁵. The other 14 were off by a median factor of about 6,000, and by up to 10¹⁰ or more, nearly all too low, as were all 7 at attractive centres.", "barriers": "Missed. The cross-sections' own had a value for only 11, which missed by 0.02 eV on average, or as much as their size. Of the 16 classical barriers on the curves, 8 were under 0.1 eV, and the rest were 0.12 to 2.3 eV. So a high barrier or a small cross-section here doesn't show that the real capture is slow."}, "known_error": "A random sample, of 69 levels of 25 defects, was repeated in HSE06 in a cell about twice as large, at one k-point. In gaps over 2 eV the levels moved by 0.3% of the gap on average, the relaxation energies by 1.5% of their mean and the barriers by 5% of theirs. In narrower gaps those were 1.3%, 7% and 27%, the last mostly in a few cases. Cross-sections typically moved under twofold, but at worst by over 10⁵ (in Ge). By the later, fuller set of those repeats, about one in nine distances between the minima, and one in seven Huang–Rhys factors, moved by 10% or more. Searching 26 crossings in all coordinates changed their barriers by about 20% of their mean, and lowered 5 by over 0.1 eV. In a small cell, VASP's HSE06 repeated 172 sums of the two relaxation energies to 0.3% of their mean in the wider gaps, and to 0.5% in the narrower. In one more it ended in another electronic state, and was 55% higher. A barrier that rests on an extended curve is rough. Searching 61 defects again, with three times the random moves, found a lower state at 7 of their 183 stable charges (4%).", "definitions": "Q is the mass-weighted distance along the straight line from the higher charge's minimum (x = 0) to the lower's (x = 1). A charge's relaxation energy is its energy at the other's structure above its own minimum. Its phonon energy is from the cell's curvature along Q about that minimum, and its Huang–Rhys factor counts the phonons in its relaxation. A barrier on the curves is the least classical energy at which the two states meet, with the carrier at its band's edge. Tunnelling or a crossing off the line can make a real activation energy far lower, and a repulsive centre's field adds to it. Marcus's is (released − λ)²/4λ, for the mean relaxation energy λ, where the two are within twofold. A capture is inverted if it releases more than the final charge's relaxation energy. Light's energies are vertical ones, between the level and that band's edge. They're given where they lie in the gap and both charges keep the carrier on the defect, and don't show that it glows. A width is at half height, for a Gaussian. It takes one vibration along the line for all those in the cell, and so is narrower than they would give wherever soft and stiff ones both take part. A cross-section is for direct capture by many phonons alone, into one final structure, and is the coefficient over √(3kT/m), with the density-of-states mass. It leaves out capture through excited or hydrogen-like states, other vibrations, Auger capture and light, so a real one can be far larger. The carrier is taken to be in its band, though many oxides trap holes by themselves. A host's atom between the sites, with an empty site beside it, has sometimes just swung aside by about 1 Å, with its bonds whole. A small v is a vacancy.", "notes_with_values_in_HSE06_unless_they_name_another_method": ["Some of these results are doubtful; see the notes after them."], "band_gap_eV": {"HSE06": 8.11, "DD-r²SCAN": 10.15, "HISS": 9.45, "r²SCAN": 7.15}, "level_above_valence_band_eV": {"HSE06": 0.56, "DD-r²SCAN": 1.58, "HISS": 1.05, "r²SCAN": 0.27}, "distance_between_the_minima_u½Å": {"HSE06": 1.54, "DD-r²SCAN": 1.98, "HISS": 1.95, "r²SCAN": 1.26}, "longest_move_of_an_atom_Å": {"HSE06": 0.13, "DD-r²SCAN": 0.15, "HISS": 0.15, "r²SCAN": 0.12}, "part_of_each_relaxation_energy_from_ions_beyond_the_cell_eV": 0.39, "states": [{"charge": 1, "net_spin_μB": 1, "structure_in_HSE06": "One F lies on a 4-fold site of O, with 3 Al at 1.89 to 2.18 Å and 1 Zn at 2.36 Å. One Zn lies 0.32 Å from a 6-fold site of Al, with 5 O at 1.88 to 2.41 Å and 1 F at 2.36 Å. Those two atoms are 2.36 Å apart.", "relaxation_is_a_rough_one_from_an_extended_curve_in": "r²SCAN", "relaxation_energy_eV": {"HSE06": 0.81, "DD-r²SCAN": 1.27, "HISS": 1.21, "r²SCAN": 0.7}, "phonon_energy_meV": {"HSE06": 48, "DD-r²SCAN": 48, "HISS": 49, "r²SCAN": 40}, "Huang_Rhys_factor": {"HSE06": 12.0, "DD-r²SCAN": 22.0, "HISS": 21.0, "r²SCAN": 11.0}}, {"charge": 0, "net_spin_μB": 0, "structure_in_HSE06": "One F lies on a 4-fold site of O, with 3 Al at 1.89 to 2.15 Å and 1 Zn at 2.36 Å. One Zn lies on a 6-fold site of Al, with 5 O at 1.89 to 2.21 Å and 1 F at 2.36 Å. Those two atoms are 2.36 Å apart.", "relaxation_energy_eV": {"HSE06": 1.35, "DD-r²SCAN": 1.67, "HISS": 1.66, "r²SCAN": 0.79}, "phonon_energy_meV": {"HSE06": 59, "DD-r²SCAN": 54, "HISS": 55, "r²SCAN": 45}, "Huang_Rhys_factor": {"HSE06": 20.0, "DD-r²SCAN": 27.0, "HISS": 27.0, "r²SCAN": 12.0}}], "electron_capture": {"reaction": "F_O–Zn_Al(+1) + e⁻ → F_O–Zn_Al(0)", "centre": "attractive", "energy_released_eV": {"HSE06": 7.55, "DD-r²SCAN": 8.57, "HISS": 8.4, "r²SCAN": 6.88}, "barrier_on_the_curves_eV": {"HSE06": "over 2.5", "DD-r²SCAN": "over 2.5", "HISS": "over 2.5", "r²SCAN": "over 2.5"}, "Marcus's_barrier_eV": {"HSE06": "over 2.5", "DD-r²SCAN": "over 2.5", "HISS": "over 2.5", "r²SCAN": "over 2.5"}, "emitted_light_eV": {"HSE06": 6.2, "DD-r²SCAN": 6.91, "HISS": 6.74, "r²SCAN": 6.09}, "its_width_at_0_K_eV": {"HSE06": 0.77, "DD-r²SCAN": 0.78, "HISS": 0.78, "r²SCAN": 0.59}, "absorbed_light_that_frees_the_carrier_eV": {"DD-r²SCAN": 9.84}, "doubts_on_the_cross_section": "In HSE06 the capture releases over three times its relaxation energy, where one vibration gives far too little, and other routes usually take over. An attractive centre often captures much faster through its hydrogen-like states.", "direct_multiphonon_cross_section_at_300_K_cm²": {"HSE06": "under 1e-24", "DD-r²SCAN": "under 1e-24", "HISS": "under 1e-24", "r²SCAN": "under 1e-24"}, "in_HSE06": {"coupling_eV_per_u½Å": 0.028, "coupling_taken_at": "F_O–Zn_Al(0)", "Sommerfeld_factor_at_300_K": 10.0}}, "hole_capture": {"reaction": "F_O–Zn_Al(0) + h⁺ → F_O–Zn_Al(+1)", "centre": "neutral", "energy_released_eV": {"HSE06": 0.56, "DD-r²SCAN": 1.58, "HISS": 1.05, "r²SCAN": 0.27}, "barrier_rests_on_an_extended_curve_in": "DD-r²SCAN, HISS and r²SCAN", "barrier_on_the_curves_eV": {"HSE06": 0.03, "DD-r²SCAN": 0.01, "HISS": 0.02, "r²SCAN": 0.07}, "Marcus's_barrier_eV": {"HSE06": 0.06, "DD-r²SCAN": 0.0, "HISS": 0.03, "r²SCAN": 0.08}, "emitted_light_eV": {"DD-r²SCAN": 0.31}, "absorbed_light_that_frees_the_carrier_eV": {"HSE06": 1.91, "DD-r²SCAN": 3.24, "HISS": 2.71, "r²SCAN": 1.06}, "direct_multiphonon_cross_section_at_300_K_cm²": {"HSE06": 2.2e-15, "DD-r²SCAN": 3.8e-15, "HISS": 2.7e-15, "r²SCAN": 3.2e-16}, "its_range_among_the_hybrids_in_decades": 0.2, "in_HSE06": {"coupling_eV_per_u½Å": 0.021, "coupling_taken_at": "F_O–Zn_Al(+1)", "Sommerfeld_factor_at_300_K": 1.0, "coefficient_at_300_K_cm³_per_s": 1.7e-08, "cross_section_cm²": {"150 K": 3.1e-15, "450 K": 1.7e-15}, "its_activation_energy_near_300_K_eV": -0.01}}, "agreement_between_methods": {"the_level_lies": {"in the gap's lower half": "HSE06, DD-r²SCAN, HISS and r²SCAN"}, "the_lower_barrier_on_the_curves_is": {"the hole's": "HSE06, DD-r²SCAN, HISS and r²SCAN"}, "the_electron's_capture_is": {"inverted": "HSE06, DD-r²SCAN, HISS and r²SCAN"}, "the_hole's_capture_is": {"not inverted": "HSE06, HISS and r²SCAN", "inverted": "DD-r²SCAN"}, "range_of_λ_among_the_hybrids_as_percent_of_its_mean": 29}, "atoms_in_HSE06": {"orbital_that_takes_the_carrier": "By Löwdin's projections at x = 0.5 and one k-point, which can make like atoms differ, it has 50% on O5 (mostly p), 10% on O7 (mostly p), 8% on O4 (mostly p), 6% on O3 (mostly p) and 5% on Zn1 (mostly d), and 4% on the half of the atoms that is furthest from the defect.", "bonds_and_near_distances_that_change_most_Å_from_+1_to_0": ["O5–Zn1 2.412 → 2.215", "Al4–O5 1.950 → 1.839", "Al4–O6 1.907 → 2.015", "Al3–O5 1.996 → 1.892", "Al5–O8 1.874 → 1.969", "Al6–O7 2.033 → 1.962"], "columns": "atom | place at x = 0, in Å from the defect's middle | move to x = 1, in Å | moments at x = 0 and 1, in μB | Bader charges likewise", "nearest_atoms": ["F1 | 0.82 -0.02 0.85 | 0.02 0.01 0.01 | 0.00 0.00 | -0.93 -0.93", "Zn1 | -0.82 0.02 -0.85 | -0.04 -0.04 0.06 | 0.03 0.00 | 1.38 1.38", "O1 | -2.62 0.07 -1.39 | -0.01 0.02 -0.03 | 0.01 0.00 | -1.62 -1.63", "O2 | 0.24 1.48 -1.40 | -0.01 -0.02 0.01 | 0.01 0.00 | -1.61 -1.63", "Al1 | 1.65 -1.48 1.71 | 0.00 0.00 0.01 | 0.00 0.00 | 2.59 2.59", "O3 | -0.01 -1.62 -1.36 | 0.01 -0.01 -0.03 | 0.03 0.00 | -1.60 -1.63", "Al2 | 1.66 1.44 -0.13 | -0.01 0.00 0.00 | 0.00 0.00 | 2.60 2.60", "O4 | -1.51 1.16 0.86 | -0.01 0.08 0.00 | 0.05 0.00 | -1.63 -1.67", "Al3 | -0.89 0.01 2.21 | -0.01 -0.04 -0.09 | 0.01 0.00 | 2.59 2.59", "O5 | -1.53 -1.40 0.96 | 0.03 0.08 -0.08 | 0.65 0.00 | -1.12 -1.68", "Al4 | -0.75 -2.84 -0.10 | -0.04 0.10 0.07 | 0.01 0.00 | 2.59 2.59", "Al5 | -3.30 -1.42 1.69 | 0.12 0.00 -0.05 | 0.01 0.00 | 2.59 2.59", "O6 | -0.05 -4.08 -1.38 | -0.01 0.00 0.01 | 0.00 0.00 | -1.72 -1.72", "O7 | -2.43 -2.65 2.93 | -0.03 -0.02 0.05 | 0.12 0.00 | -1.63 -1.72", "Al6 | -3.19 -1.38 4.33 | 0.00 -0.02 -0.03 | 0.00 0.00 | 2.59 2.59", "O8 | -4.66 -1.40 2.98 | 0.02 -0.01 -0.01 | 0.00 0.00 | -1.73 -1.72"]}, "curves_in_HSE06": {"columns": "x | Q in u½Å | the cell's energy in eV above its own minimum, of F_O–Zn_Al(+1) | of F_O–Zn_Al(0). Brackets mark a point that the curve leaves out, as one charge's electrons are changing their state there or before it, and a dash one that wasn't obtained.", "points": ["-1.82 | -2.81 | 2.606 | 7.242", "-1.35 | -2.09 | 1.407 | 5.087", "-0.91 | -1.40 | 0.612 | 3.374", "-0.48 | -0.75 | 0.168 | 2.072", "0.00 | 0.00 | 0.000 | 0.958", "0.25 | 0.39 | 0.038 | 0.544", "0.50 | 0.77 | 0.139 | 0.245", "0.75 | 1.16 | 0.273 | 0.062", "1.00 | 1.54 | 0.415 | 0.000", "1.38 | 2.13 | (0.691) | 0.145", "1.76 | 2.72 | (1.199) | 0.608", "2.15 | 3.32 | – | 1.410", "2.54 | 3.93 | – | 2.613"]}, "host_crystal": {"primitive_cell_Å": ["-4.7596 0.0000 0.0000", "2.3798 -4.1219 0.0000", "-2.3798 1.3740 4.3321"], "supercell_matrix": [[-2, -3, -1], [0, 2, -1], [3, 0, -1]], "nearest_image_Å": 12.7, "means_over_directions_in_r²SCAN": {"optical_permittivity": 3.1, "static_permittivity": 10.1, "mean_longitudinal_optical_phonon_meV": 108}, "masses_of_one_band_and_valley_in_HSE06": {"electron": {"density_of_states": 0.38, "harmonic_mean": 0.38}, "hole": {"density_of_states": 2.1, "harmonic_mean": 0.9}}}, "notes_on_the_results": {"notes_with_values_in_HSE06_unless_they_name_another_method": ["In DD-r²SCAN and HISS the carrier changes its orbital on the defect between the minima. The curves keep to one orbital, so barriers beyond that change are less sure."]}, "run_times": ["HSE06 relaxation and search for lower electronic states in our DFT code, 3 runs (190 atoms): 19 to 27 s each on one H100.", "HSE06 in our DFT code: both charges' relaxations, the points of both curves, and the searches for lower electronic states (190 atoms): 155 s on one H100.", "HSE06 relaxation of the perfect supercell, and band edges in the primitive cell, in our DFT code (190 atoms): 22 s on one H200.", "HSE06 electron–phonon couplings with the band edges in our DFT code (190 atoms): 111 s on one H100.", "DD-r²SCAN in our DFT code: both charges' relaxations, the points of both curves, and the searches for lower electronic states (190 atoms): 249 s on one H100.", "DD-r²SCAN relaxation of the perfect supercell, and band edges in the primitive cell, in our DFT code (190 atoms): 15 s on one H100.", "HISS in our DFT code: both charges' relaxations, the points of both curves, and the searches for lower electronic states (190 atoms): 202 s on one H100.", "HISS relaxation of the perfect supercell, and band edges in the primitive cell, in our DFT code (190 atoms): 28 s on one H200.", "r²SCAN in our DFT code: both charges' relaxations, the points of both curves, and the searches for lower electronic states (190 atoms): 530 s on 32 vCPUs (Intel Xeon 6975P-C).", "r²SCAN relaxation of the perfect supercell, and band edges in the primitive cell, in our DFT code (190 atoms): 20 s on 32 vCPUs (Intel Xeon)."]}